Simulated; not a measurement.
{"formula": "NaNdO2", "space_group": "I4_1/amd", "property": "surface energy and band edges", "of": {"face": "(1 0 0)", "termination": "NaNdO2, with NaNdO2 at 2.37 Å beneath it as cut"}, "method": {"name": "r²SCAN on a slab, with HSE06 for the band edges that are marked so", "program": "our DFT code", "known_error": "In our tests on ten faces, ionisation energies were on average 0.4 eV off in HSE06 and 0.8 in r²SCAN, and up to 1.1 and 1.7 too low (MgO), and seven faces' affinities 0.3 and 0.4 eV off on average, and up to 0.9 and 1.2; the surface energy is untested."}, "notes": ["The band edges are the crystal's own, and leave out the face's states in the gap.", "The cut breaks 7.7 Na–O (2.40 Å) and 7.7 Nd–O (2.40 Å) bonds per nm², for the two new faces together.", "The band edges leave out the 4f levels of Nd, which may really lie in the gap and set the ionisation energy or the affinity.", "The slab is bare and stoichiometric. A learned potential (PET-OMat) chose its cut and starting positions, from which r²SCAN relaxed it, with its middle held. A reconstruction may have been missed.", "The remaining notes are on the crystal's structure and ground state.", "Nd is calculated as trivalent, with its 4f electrons held in the core, so their moment and levels are left out. Its PAW file is pslibrary's, regenerated with an added f projector that was set by agreement with VASP.", "The gap in r²SCAN is usually too narrow, but the 4f levels that are left out, above all Pr's and Tb's, can really lie inside a wide gap, and make the real one narrower still."], "caution": "Some of these results are doubtful; see the notes after them.", "values": {"surface_energy_J_per_m2": 0.76, "ionisation_energy_eV": 4.52, "electron_affinity_eV": 0.48, "ionisation_energy_hse06_eV": 5.17, "electron_affinity_hse06_eV": 0.24, "gap_at_face_eV": 3.34, "filled_surface_states_above_valence_top_eV": 0.26, "empty_surface_states_below_conduction_bottom_eV": 0.44, "tensile_surface_stress_averaged_over_directions_N_per_m": 1.4, "outer_atoms_move_out_from_slab_middle_A": {"Na": 0.05, "O": -0.05, "Nd": -0.09}}, "structure": {"origin_choice": 2, "cell": {"a": 4.748, "c": 10.958}, "sites": [["Na", "4a", 0, 0.75, 0.125], ["Nd", "4b", 0, 0.25, 0.375], ["O", "8e", 0, 0.25, 0.1552]], "relaxed_in": "r²SCAN", "starting_structure": "a calculated one from the Materials Project", "slab": {"atoms": 64, "thickness_A": 19.0, "surface_cell": {"a": 4.75, "b": 10.96, "gamma": 90.0}}}, "ground_state": {"method": "r²SCAN", "program": "our DFT code", "energy_above_hull_meV_per_atom": 0, "magnetic_order_without_4f_moments": "none"}, "notes_on_the_results": {"notes": ["The lowest of the face's empty states lies only 0.92 eV under the vacuum level, and so may reach well outside the face.", "The remaining notes are on the crystal's structure and ground state.", "Learned potentials relaxed some other structures of this formula and put them higher, and DFT didn't calculate them, so one may still be lower."]}, "run_times": {"this_property": ["The learned potential PET-OMat, first guess at the structure, which DFT may not use (8 atoms): 8 s on 4 vCPUs (AMD EPYC).", "The learned potential PET-OMat, screening and relaxations of candidate slabs, 3 runs (at most 128 atoms): from 38 s (1 face) to 6.3 min (12 faces) on 16 vCPUs, summing to 8.0 min.", "Our DFT code, r²SCAN relaxation in a fixed cell, 2 runs (cell with vacuum): 33 s (40 atoms, 8 k-points, 5 steps) and 49 s (24 atoms, 16 k-points, 6 steps) on 4 vCPUs.", "Our DFT code, r²SCAN relaxation in a fixed cell, 4 runs (cell with vacuum): from 13 s (24 atoms, 16 k-points, 5 steps) to 36 s (64 atoms, 8 k-points, 5 steps) on 16 vCPUs (AMD EPYC), summing to 86 s.", "Our DFT code, r²SCAN single point, 10 runs: from 7 s (8 atoms, 150 k-points) to 74 s (24 atoms, 25 k-points, cell with vacuum) on 4 vCPUs, summing to 3.9 min.", "Our DFT code, r²SCAN single point, 2 runs (cell with vacuum): 16 s (40 atoms, 25 k-points) and 23 s (64 atoms, 10 k-points) on 16 vCPUs (AMD EPYC).", "Our DFT code, r²SCAN single point with band energies, 3 runs (cell with vacuum): from 18 s (32 atoms, 25 k-points, bands at 28 k-points) to 52 s (64 atoms, 10 k-points, bands at 18 k-points) on 16 vCPUs (AMD EPYC), summing to 98 s.", "Our DFT code, r²SCAN single point with band energies (8 atoms, 75 k-points, bands at 1 k-point): 6 s on 4 vCPUs (AMD EPYC).", "Our DFT code, HSE06 single point with band energies (8 atoms, 75 k-points, bands at 2 k-points): 25 s on 16 vCPUs (AMD EPYC).", "Our DFT code, HSE06 single point, 3 runs (cell with vacuum): from 66 s (24 atoms, 9 k-points) to 6.9 min (40 atoms, 6 k-points) on 16 vCPUs (AMD EPYC), summing to 11 min.", "Together these used 6.4 vCPU-hours.", "These runs were for 3 cuts of its faces together."]}}